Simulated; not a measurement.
{"material": "amorphous As₄₅Se₃₈S₁₇", "nominal_atomic_percent": {"As": 45.0, "S": 17.0, "Se": 38.0}, "how_its_cells_were_made": "A learned potential (a NEP) cooled 6 melts of about 100 atoms (starting temperature 1200 K) at 0.7 K/ps, under 0.3 GPa, and another, PET-MAD, annealed them. VASP, in r²SCAN+rVV10 without spin, then relaxed each glass's atoms and volume at 0 K. The melts were cooled under a load, which was chosen to bring six trial glasses near their measured densities. So fast a quench leaves more disorder than a real glass has, and the composition may really crystallise or unmix.", "cell": "Number 5 of 6. One cell's values scatter about the glass's.", "atoms_in_the_cell": {"As": 44, "S": 17, "Se": 37}, "structure": {"method": "A learned potential's quench, last relaxed in r²SCAN+rVV10 by our DFT code.", "cubic_cell_side_angstrom": 14.036, "positions_angstrom": {"As": [[8.6, 6.97, 1.88], [4.06, 5.43, 1.33], [10.04, 11.45, 4.68], [2.16, 13.15, 3.2], [5.23, 3.68, 3.14], [13.12, 10.65, 12.99], [12.05, 12.21, 10.19], [12.36, 8.04, 1.83], [0.52, 5.05, 0.61], [1.65, 2.15, 4.08], [3.55, 12.14, 5.01], [9.95, 5.26, 6.16], [2.32, 4.8, 8.32], [13.7, 6.15, 9.82], [1.62, 10.68, 5.55], [2.33, 12.53, 12.43], [7.86, 2.57, 9.94], [13.22, 8.89, 4.04], [7.58, 1.25, 2.43], [1.32, 12.07, 8.96], [8.08, 11.78, 11.35], [7.03, 5.04, 4.17], [9.19, 9.09, 12.99], [4.57, 8.8, 12.72], [5.78, 5.48, 7.7], [1.54, 2.78, 0.19], [11.14, 0.05, 2.45], [5.72, 13.5, 13.06], [9.06, 10.58, 8.07], [11.49, 7.82, 7.42], [11.79, 1.64, 8.77], [11.9, 5.35, 4.41], [7.46, 4.44, 12.6], [10.88, 7.02, 11.12], [6.92, 12.72, 5.68], [4.17, 7.89, 1.77], [9.65, 1.79, 11.55], [11.83, 1.68, 5.57], [3.08, 5.58, 13.01], [1.43, 1.31, 7.57], [9.21, 8.11, 8.43], [4.71, 8.34, 6.3], [12.32, 2.14, 0.17], [6.82, 11.79, 3.36]], "S": [[9.03, 13.42, 5.24], [0.73, 0.13, 4.67], [9.35, 3.3, 13.2], [5.92, 8.61, 0.51], [10.81, 9.29, 11.39], [9.56, 6.84, 13.0], [12.74, 4.01, 1.46], [13.15, 0.51, 1.54], [1.88, 6.28, 10.09], [11.22, 5.6, 7.97], [4.41, 4.18, 8.95], [3.25, 1.06, 2.85], [2.73, 8.42, 0.05], [13.97, 2.24, 12.73], [11.39, 2.9, 10.58], [6.02, 13.6, 2.23], [10.7, 1.98, 3.67]], "Se": [[12.09, 12.58, 4.04], [4.72, 10.66, 3.49], [11.52, 12.46, 12.52], [7.37, 10.42, 6.36], [6.08, 12.91, 10.69], [4.37, 5.96, 5.73], [14.0, 13.62, 10.23], [8.87, 4.7, 2.62], [13.11, 8.42, 9.15], [6.79, 7.43, 3.38], [2.27, 10.77, 10.75], [13.2, 3.64, 5.61], [3.27, 3.21, 12.61], [2.55, 9.08, 7.09], [1.99, 5.33, 2.58], [3.01, 13.73, 8.52], [13.69, 6.78, 5.16], [7.81, 12.47, 13.66], [6.11, 2.72, 1.13], [2.98, 2.48, 6.16], [11.11, 10.92, 6.77], [8.64, 7.38, 6.21], [1.28, 2.91, 9.39], [11.84, 10.24, 0.96], [4.16, 11.77, 13.79], [5.3, 7.71, 8.55], [7.31, 9.41, 11.44], [10.08, 2.33, 7.17], [8.12, 4.93, 10.3], [6.26, 2.51, 11.72], [6.87, 2.17, 4.52], [10.46, 13.71, 9.15], [4.96, 6.46, 11.88], [0.87, 11.74, 0.14], [10.37, 8.07, 3.2], [13.02, 6.43, 12.13], [1.42, 9.52, 3.45]]}}, "density": {"method": "The volume that VASP's r²SCAN+rVV10 gave after the learned potential's quench.", "known_error": "It was about 4% under the measured density in 32 chalcogenide glasses and films.", "g_per_cm3": 4.06}, "thermal_conductivity": {"method": "Calculated by the harmonic theory of Allen and Feldman, in r²SCAN+rVV10 without spin, by our plane-wave PAW DFT code. That relaxed the cell's atoms again at its volume, to 0.003 eV/Å, and found its force constants by perturbation theory, at 300 eV and Γ. They were interpolated to 4×4×4 wavevectors, with the long-ranged forces of the Born charges. A mode's diffusivity sums its couplings to the others by the heat flux, and we gave that sum's delta function a Gaussian's standard deviation of 0.46 meV, which is four spacings of the lower half of the modes. The modes have Bose–Einstein statistics, and the structure is frozen at every temperature. Anharmonicity, the long free paths of sound waves, any electrons' heat and a film's interfaces are left out.", "known_error": "It usually reads low, and it failed its check on changes. For about 35 chalcogenide glasses and films at room temperature, it gave a median of about 0.75 of the measured value, and 0.6 to 1.15 for eight in ten. Most bulk selenides read about 0.7, as did Ge₂Sb₂Te₅, the best-measured film, while one laboratory's films and two Te-rich glasses mostly read high. It followed the changes among bulk Ge–Ga–Se glasses, but among like tellurides it did worse than assuming none. Other temperatures are unchecked, and many such glasses soften or crystallise below 600 K.", "cautions": ["Some of these results are doubtful; see the notes after them."], "at_300_k_w_per_m_k": 0.157, "along_x_y_and_z_at_300_k_w_per_m_k": [0.166, 0.171, 0.134], "by_temperature_w_per_m_k": {"100 K": 0.141, "150 K": 0.15, "200 K": 0.154, "250 K": 0.156, "300 K": 0.157, "400 K": 0.158, "500 K": 0.159, "600 K": 0.159}, "notes_on_the_results": {"cautions": ["In this cell, some interpolated modes away from Γ are imaginary, and are left out."]}}, "dielectric_response": {"method": "Perturbation theory in r²SCAN+rVV10 by our DFT code, on one shifted k-point, with the ions' part from the harmonic modes at Γ. One soft mode can dominate that part in a cell.", "known_error": "These weren't checked against measurements, and defect levels in a quenched cell's gap can inflate them. In 99 chalcogenide cells the electronic constant was a median 6% above that of a method in VASP, and the static one 9%.", "electronic_dielectric_constant": 7.68, "static_dielectric_constant": 10.7, "mean_born_charges_e": {"As": 1.54, "S": -1.4, "Se": -1.18}}, "run_times": ["r²SCAN+rVV10 relaxation, perturbation theory with a field and Allen–Feldman sums in our DFT code (98 atoms): 975 s on 16 vCPUs (AMD EPYC)."]}